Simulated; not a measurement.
{"formula": "La3TiSe6", "space_group": "Cmc2_1", "property": "magnetic ground state among collinear orders", "method": {"name": "r²SCAN+rVV10", "program": "dft", "known_error": "On insulators without a U in our tests, it told rightly whether a magnet has a net moment or is an antiferromagnet in 124 of 135, missed measured ordered moments by 0.4 μB on average, and gave an order to 9 of 22 that really have none. Its competing phases and elements may have used any of our builds. Put on one zero, their energies agreed within 0.13 meV per atom in nine of ten, but about one magnetic run in fifty ended in another state."}, "notes": ["The moments are spins alone, and a site's is that within a sphere whose radius is about 0.4 of its atom's shortest bond.", "Without a U, the gap in r²SCAN+rVV10 of a compound with moments on an open d shell can be several times too narrow."], "caution": "Some of these results are doubtful; see the notes after them.", "structure": {"cell": {"a": 11.615, "b": 14.354, "c": 7.078}, "sites": [["La", "4a", 0, 0.101, 0], ["La", "8b", 0.183, 0.4004, 0.0823], ["Ti", "4a", 0, 0.301, 0.6223], ["Se", "4a", 0, 0.2787, 0.2742], ["Se", "4a", 0, 0.4603, 0.7713], ["Se", "8b", 0.1619, 0.0271, 0.2915], ["Se", "8b", 0.1655, 0.2369, 0.7941]], "relaxed_in": "r²SCAN+rVV10", "starting_structure": "a calculated one from the Alexandria database"}, "values": {"magnetic_order": "ferromagnetic", "kind_of_order_is_decided_in_this_method": false, "net_moment_μB_per_formula_unit": 1.0, "magnetisation_T": 0.04, "site_moments_μB": {"Ti": 0.76}, "list_of_orders": [{"order": "spins opposed in none of the Ti–Ti pairs at 6.71 Å and half at 6.96 Å", "energy_meV_per_magnetic_atom": -1.7}, {"order": "spins opposed in all of the Ti–Ti pairs at 6.71 Å and half at 6.96 Å", "energy_meV_per_magnetic_atom": -0.6}, {"order": "spins opposed in half of the Ti–Ti pairs at 6.71 Å and half at 6.96 Å", "energy_meV_per_magnetic_atom": -0.5}, {"order": "parallel spins", "energy_meV_per_magnetic_atom": 0}]}, "ground_state": {"method": "r²SCAN+rVV10", "program": "dft", "energy_above_hull_meV_per_atom": 106}, "notes_on_the_results": {"notes": ["By their coarse meshes of k-points, the list's energies can be several meV off.", "The magnetic order is undecided, since an order that lay near or below parallel spins in rougher runs has no final run on this structure. The values are for the lowest that has one.", "This is the lowest state found from eight collinear starts. The list's distances and energies, per Ti, are from rougher runs with fewer k-points, on the structure to which parallel spins first relaxed. With the two compared states relaxed and with the full k-points, the best other state lies 1.1 meV per Ti higher. The list leaves out further states, from +2.2 up.", "Parallel spins gain 11.2 meV per Ti by a distortion that changes the crystal's symmetry, to which an opposed order led.", "A distortion to a lower symmetry shifts atoms by up to 0.06 Å, which is averaged out in the structure that is given. Before that averaging, Ti has 4 Se at 2.43 to 2.52 Å.", "Another order, which lay 0.6 meV per Ti below parallel spins in the rougher runs, has no final run on this state's structure. So their lead may be smaller."]}}